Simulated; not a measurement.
{"formula": "W2MoS6", "space_group": "P-6m2", "property": "Bader charges", "method": {"name": "r²SCAN+rVV10, with Bader's analysis of the density", "program": "our DFT code", "known_error": "In our tests on over 100 crystals, our DFT code's and VASP's mean charges of an element differed by 0.01 e in the median, and by about 0.3 e at most, in perchlorates, where our DFT code's match a calculation with all the electrons."}, "notes": ["Sites are numbered by element in the order of the structure's list, and are given only where an element's atoms differ by 0.05 e or more.", "A Bader charge is not an oxidation state: in a salt it's usually smaller, and in an alloy it also counts how the atoms share the space.", "Our own script averages the atoms' charges, and gives any maximum of the density on a bond between two like atoms of a non-metal or metalloid to those atoms.", "The values leave out spin–orbit coupling."], "caution": "The crystal's structure or ground state is in some doubt; see the notes after the results.", "values": {"mean_charges_e": {"W": 1.46, "Mo": 1.31, "S": -0.7}, "charges_of_unlike_sites_e": {"S1": -0.66, "S2": -0.73, "S3": -0.73}, "mean_basin_volumes_Å3": {"W": 12.7, "Mo": 12.3, "S": 21.7}}, "structure": {"cell": {"a": 3.17, "c": 19.293}, "sites": [["W", "2g", 0, 0, 0.3231], ["Mo", "1c", "1/3", "2/3", 0], ["S", "2g", 0, 0, 0.0807], ["S", "2h", "1/3", "2/3", 0.2421], ["S", "2h", "1/3", "2/3", 0.404]], "relaxed_in": "r²SCAN+rVV10", "starting_structure": "a calculated one from the Alexandria database"}, "ground_state": {"method": "r²SCAN+rVV10", "program": "our DFT code", "energy_above_hull_meV_per_atom": 8, "magnetic_order": "none"}, "notes_on_the_results": {"notes": ["The remaining notes are on the crystal's structure and ground state.", "The crystal's relaxation moved far from the starting structure.", "At its size, the gap in r²SCAN+rVV10 is typically 20 to 40% too narrow, by our tests, and can be under half the real one."]}, "run_times": {"this_property": ["Our DFT code, r²SCAN+rVV10 single point with Bader charges (9 atoms, 288 k-points): 30 s on 4 vCPUs (AMD EPYC)."]}}